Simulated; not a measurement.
{"formula": "MgMn2I6", "space_group": "C2/m", "property": "relaxed structure and formation energy", "method": {"name": "r²SCAN+U+rVV10 (U = 1.7 eV on Mn)", "program": "our DFT code", "known_error": "On oxides and halides with a U in our tests, it missed measured formation enthalpies by 0.03 eV per atom and volumes by 2% on average. Its competing phases and elements may have used any of our builds. Put on one zero, their energies agreed within 0.13 meV per atom in nine of ten, but about one magnetic run in fifty ended in another state."}, "notes": ["A learned potential took the relaxation's first steps, and DFT finished it. No distortion of lower symmetry was looked for, except any that an order of spins or orbitals brings, so the crystal may be unstable against one.", "The values with spin–orbit coupling rest on a further run, with no atom moved and the spins started along c. All the others leave it out. In our tests on six compounds, our DFT code and VASP differed by 0.01 eV per atom on average in the coupling's effect on the formation energy.", "The hull is built from a list of measured and predicted phases of these elements, in the same method. Most of those were relaxed by a learned potential and then loosely by DFT, which in a few left the potential's cell as it was.", "The energies of the metals with a U, and of O₂, F₂ and Cl₂, each have a shift that is fitted to measured formation enthalpies.", "A label such as I1 counts that element's sites, in the structure's order.", "The formation energy is relative to hcp Mg, Mn's fitted energy and solid I₂.", "Our list of phases has no other structure of this formula, so none was compared.", "Its gap is called direct or indirect in the zone of the magnetic cell, which is twice as large as the crystal's primitive cell and folds its bands.", "In our tests on five chlorides and bromides, the gap in r²SCAN with a U was up to 1.5 eV too narrow.", "With spin–orbit coupling a gap in r²SCAN+U+rVV10 is usually too narrow, so it needn't be nearer the real one than the gap without.", "r²SCAN+U+rVV10 can choose the wrong magnetic order, or give one to a crystal that really has none."], "caution": "Some of these results are doubtful; see the notes after them.", "structure": {"cell": {"a": 18.236, "b": 4.148, "c": 8.384, "beta": 104.14}, "sites": [["Mg", "2a", 0, 0, 0], ["Mn", "4i", 0.3334, 0, 0.6667], ["I", "4i", 0.1652, 0, 0.0878], ["I", "4i", 0.1684, 0, 0.5789], ["I", "4i", 0.4984, 0, 0.7541]], "relaxed_in": "r²SCAN+U+rVV10 (U = 1.7 eV on Mn)", "before_relaxation": {"source": "a calculated one from the Alexandria database", "space_group": "C2/m", "cell": {"a": 19.458, "b": 4.166, "c": 9.044, "beta": 109.44}, "sites": [["Mg", "2a", 0, 0, 0], ["Mn", "4i", 0.3334, 0, 0.6657], ["I", "4i", 0.1607, 0, 0.1047], ["I", "4i", 0.174, 0, 0.5641], ["I", "4i", 0.4925, 0, 0.7661]]}}, "values": {"formation_energy_eV_per_atom": -0.973, "energy_above_hull_meV_per_atom": 0, "band_gap_eV": 2.99, "gap_is_direct": true, "least_direct_gap_eV": 2.99, "density_g_per_cm3": 4.84, "volume_Å3_per_atom": 34.16, "magnetic_order": "antiferromagnetic", "kind_of_order_is_decided_in_this_method": true, "net_moment_μB_per_formula_unit": 0.0, "formation_energy_with_spin_orbit_eV_per_atom": -0.954, "band_gap_with_spin_orbit_eV": 2.88, "dimensions_of_bonding": 2, "is_polar": false, "nearest_neighbours_Å": {"Mg–I": 2.92, "Mn–I": 2.92}, "neighbours": {"Mg": "6 I at 2.92 Å [MgI₆ octahedron]", "Mn": "6 I at 2.92 Å [MnI₆ octahedron]", "I1": "2 Mn at 2.92 Å and 1 Mg at 2.92 Å", "I2": "3 Mn at 2.92 Å", "I3": "1 Mn at 2.92 Å and 2 Mg at 2.92 Å"}, "lowest_mixture_of_other_formulas": [{"formula": "MnI2", "space_group": "P-3m1", "share_of_atoms": 0.6, "formation_energy_eV_per_atom": -0.848, "structure_is_from": "the Materials Project"}, {"formula": "Mg5MnI12", "space_group": "C2/m", "share_of_atoms": 0.4, "formation_energy_eV_per_atom": -1.16, "structure_is_from": "Alexandria"}], "energy_above_that_mixture_meV_per_atom": 0}, "notes_on_the_results": {"notes": ["Through its 6 I, Mg shares edges with 2 Mg and 4 Mn. Through its 6 I, Mn shares edges with 2 Mg and 4 Mn.", "The strongest bonds, judged by their lengths, form layers, and the shortest contact between those is I–I at 4.27 Å.", "Occupations of the d shells' natural orbitals, out of 1 for each spin, with U = 1.7 eV on Mn: Mn, majority 1.00 × 5 and minority 0.11 × 2, 0.02 × 3.", "Its band edges weren't searched for again with spin–orbit coupling, so its gap with that may be too wide."]}, "run_times": {"relaxation_and_ground_state": ["The learned potential PET-OMat, first guess at the structure, which DFT may not use (9 atoms): 8 s on 4 vCPUs (AMD EPYC).", "Our DFT code, r²SCAN+U+rVV10 single point, 5 runs (9 atoms, spin-polarised): from 21 s (36 k-points, light settings) to 42 s (36 k-points) on 4 vCPUs (Intel Xeon), summing to 2.4 min.", "Our DFT code, r²SCAN+U+rVV10 single point, 16 runs (spin-polarised, light settings): from 8 s (18 atoms, 18 k-points) to 43 s (18 atoms, 48 k-points) on 16 vCPUs, summing to 4.3 min.", "Our DFT code, r²SCAN+U+rVV10 relaxation, 5 runs (spin-polarised): from 8 s (9 atoms, 36 k-points, 2 steps) to 25 s (9 atoms, 150 k-points, 2 steps) on 16 vCPUs, summing to 95 s.", "Our DFT code, r²SCAN+U+rVV10 single point with band energies, 3 runs (18 atoms, spin-polarised): from 17 s (15 k-points, bands at 12 k-points) to 2.3 min (75 k-points, bands at 50 k-points) on 16 vCPUs (Intel Xeon), summing to 3.4 min.", "Our DFT code, r²SCAN+U+rVV10+SOC single point with band energies (18 atoms, 15 k-points, bands at 12 k-points): 42 s on 16 vCPUs (AMD EPYC).", "Together these used 2.8 vCPU-hours."]}}